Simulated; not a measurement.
{"property": "XPS core-level shifts at a defect", "host": "β-Ga₂O₃", "formula": "Ga2O3", "space_group": "C2/m", "defect": "N on a site of O next to an interstitial Li", "symbol": "N_O–Li_i(0)", "charge": 0, "series": ["Core-level shifts of Li in β-Ga₂O₃", "Core-level shifts of N in β-Ga₂O₃", "Core-level shifts of the host's atoms around a guest on a site of O next to an interstitial Li in β-Ga₂O₃"], "method": "Every value is calculated by DFT, and not measured, in the plane-wave PAW program VASP 6.6.1. The cell has 170 sites, on a lattice from r²SCAN in our DFT code, with one mean-value k-point, a cutoff of 410 eV, a finer grid for the density than usual and the PAW files Ga_d_GW, Li_GW, N and O. The start is the lowest state of this charge in an earlier search of many sites, shapes and spins, in r²SCAN and HSE06. Its relaxation is in the meta-GGA r²SCAN, as a closed shell. That state's bonds, charges and core levels are used to choose at most three atoms, within 5.5 Å of the defect. On that structure, r²SCAN, the screened hybrid HSE06 and the GGA PBEsol give each one's binding energy as the difference of two total energies (ΔSCF), without and with a whole core hole. Its electron leaves the cell, the valence electrons relax, and the atoms and the other core electrons are held. The hole has no spin, and there is no spin–orbit coupling. Such an energy holds a constant of the PAW file, so only its shift is given, from a reference in the same supercell. Our own code aligns each cell with the perfect one by its far atoms' core levels, and takes out the potential of a charged defect's images, as Kumagai and Oba's point charges (Phys. Rev. B 89, 195205) in the crystal's calculated static permittivity. Bader charges are from critic2, with the smooth valence density summed in the whole density's basins, so they can differ from all-electron ones. The warm-ups start from neutral atoms' density, which in a charged cell draws a harmless warning from VASP's mixer (BRMIX).", "definitions": "A positive shift is to a higher binding energy. It's that between two peaks of one sample, with one Fermi level, in the limit of few defects. A defect that moves the Fermi level also moves all the peaks together, which isn't counted. A charged defect's own potential is counted, with no screening by free carriers or by a nearby defect of the other sign. The initial-state part is from the Kohn–Sham core level in the ground state, and the screening part is the rest, which is negative where the electrons screen the hole better than at the reference. The final state is the one that an SCF with a closed shell reached, and there are no satellites, widths or intensities. Few atoms lie beside a dilute defect, so a shift doesn't show that its peak could be seen. A small v is a vacancy.", "lab_check": "This method missed its lab check, whose mark was a mean miss of 25%. On 36 shifts of a host's atom with one or two known bonds changed, r²SCAN's mean miss was 0.63 eV, or 56% of the measured shifts' mean size (59% in HSE06 and 52% in PBEsol). Of the 34 that were measured at 0.3 eV or more, it gave 33 the right sign and 1 almost no shift, but it gave the smaller shift of Si–H in silicon the wrong sign. All are lines of O, C, Si, Ge or As, so no metal's line was checked, and none was measured at a lone defect in a bulk crystal. They are of the same bond at a surface, at an interface or in a film, where its strain, screening and charge differ. Our shift was too large in 13 of the 14 where our defect was charged (mostly O–H), and too small in 15 of the 22 where it was neutral. On 6 shifts between two forms of a guest, mostly in heavily doped or implanted samples, r²SCAN's mean miss was 2.55 eV (89%), with every sign right. Most of that miss is from two shifts in SiO₂ between forms of opposite charge, which it made about 2.5 times too large.", "known_error": "In our tests in r²SCAN, a cell about twice as large moved 35 shifts at 16 charged defects by a mean 0.02 eV (1.5% of their mean size) and at most 0.08, and 12 shifts at 6 neutral ones by a mean 0.04 eV (6%) and at most 0.15, at a deep defect in silicon. A cutoff of 600 eV with harder PAW files for the light elements moved 20 shifts by a mean 0.01 eV (0.7%). Like atoms' core levels in the perfect cells differ by up to 0.04 eV, and mostly by under 0.01, so a shift of under 0.1 eV means little. Searching 61 defects again, with three times the random moves, found a lower state at 7 of their 183 stable charges (4%).", "lines": [{"line": "Li 1s", "atom": "Li1", "which": "the defect's own Li", "neighbours_in_r²SCAN": "4 O at 1.77 to 2.13 Å and 2 Ga at 2.30 to 2.34 Å", "Bader_charge_in_r²SCAN_e": 0.82, "against": "the line of Li_Ga(-2) in the same crystal", "shift_eV": {"r²SCAN": 1.54, "HSE06": 1.53, "PBEsol": 1.45}, "agreement_between_methods": "The three methods agree on the sign. They span 0.09 eV, or 6% of their mean size.", "parts_in_r²SCAN_eV": {"initial_state": 2.03, "screening": -0.49}, "alignment_and_images_included_in_r²SCAN_eV": 0.69, "reference_sites_in_r²SCAN": [{"neighbours": "6 O at 1.98 to 2.26 Å", "Bader_charge_e": 0.87}]}, {"line": "N 1s", "atom": "N2", "which": "the defect's own N", "neighbours_in_r²SCAN": "4 Ga at 1.86 to 1.98 Å", "Bader_charge_in_r²SCAN_e": -1.58, "against": "the line of N_O(-1) in the same crystal", "shift_eV": {"r²SCAN": 0.56, "HSE06": 0.57, "PBEsol": 0.54}, "agreement_between_methods": "The three methods agree on the sign. They span 0.03 eV, or 5% of their mean size.", "parts_in_r²SCAN_eV": {"initial_state": 0.54, "screening": 0.02}, "alignment_and_images_included_in_r²SCAN_eV": 0.31, "reference_sites_in_r²SCAN": [{"neighbours": "4 Ga at 1.85 to 1.97 Å", "Bader_charge_e": -1.59}]}, {"line": "Ga 2p", "atom": "Ga7", "which": "the Ga whose bonds the defect changes most, or one of several such, which is on or near a site of its own, 1.9 Å from the nearest part of the defect", "neighbours_in_r²SCAN": "5 O at 1.89 to 2.20 Å, 1 N at 1.91 Å and 1 Li at 2.30 Å", "Bader_charge_in_r²SCAN_e": 1.89, "against": "the line of Ga on the same kind of site in the perfect crystal", "shift_eV": {"r²SCAN": -0.15, "HSE06": -0.17, "PBEsol": -0.13}, "shift_from_the_mean_line_of_all_its_sites_eV": {"r²SCAN": -0.19, "HSE06": -0.21, "PBEsol": -0.2}, "agreement_between_methods": "The three methods agree on the sign. They span 0.04 eV, or 27% of their mean size.", "parts_in_r²SCAN_eV": {"initial_state": 0.04, "screening": -0.19}, "alignment_and_images_included_in_r²SCAN_eV": 0.01, "reference_sites_in_r²SCAN": [{"share": 0.5, "neighbours": "4 O at 1.84 to 1.87 Å", "Bader_charge_e": 1.91, "shift_from_the_mean_eV": 0.04}, {"is_this_atom's": true, "share": 0.5, "neighbours": "6 O at 1.94 to 2.08 Å", "Bader_charge_e": 2.0, "shift_from_the_mean_eV": -0.04}]}], "structure_in_r²SCAN": {"shape": "One Li lies between the sites, with 4 O at 1.77 to 2.13 Å and 2 Ga at 2.30 to 2.34 Å. One N lies on a 4-fold site of O, with 4 Ga at 1.86 to 1.98 Å. Those two atoms are 3.60 Å apart. The site of O that holds N is of kind 1 of 3, which has 4 Ga at 1.87 to 2.07 Å in the perfect crystal.", "largest_force_eV_per_Å": 0.03, "triplet_above_the_closed_shell_at_this_structure_and_k_point_eV": 3.51, "nearest_and_most_shifted_atoms": {"columns": "atom, x, y and z (Å from the defect's middle), Bader charge (e), and initial-state shift (eV; Ga 2p, Li 1s, N 1s and O 1s) from its own site in the perfect crystal, or for one of the defect's own atoms from its reference", "rows": ["Li1 0.750 0.786 -1.434 +0.82 +2.03", "N2 -0.750 -0.786 1.434 -1.58 +0.54", "O3 2.308 0.754 -2.272 -1.35 +0.25", "O4 -0.276 -0.709 -1.192 -1.34 -0.12", "O5 -0.350 2.218 -1.137 -1.33 +0.14", "Ga6 -2.080 -0.784 2.732 +1.83 -0.43", "Ga7 -0.821 0.708 0.249 +1.89 +0.04", "Ga8 1.060 -0.781 2.137 +1.93 -0.29", "Ga9 -0.617 -2.227 0.087 +1.95 -0.28", "O10 1.343 0.832 0.610 -1.34 -0.27", "Ga11 2.878 0.760 -0.456 +1.87 +0.25", "Ga12 -0.819 2.294 -2.934 +1.89 +0.19", "O13 1.322 -2.340 0.722 -1.31 -0.30", "Ga14 -0.806 -0.799 -2.949 +1.89 +0.05", "O15 0.794 -2.318 3.315 -1.30 -0.19", "O16 0.807 0.785 3.279 -1.30 -0.12"]}, "references": {"Li_Ga(-2)": "One Li lies on a 6-fold site of Ga, with 6 O at 1.98 to 2.26 Å. The site of Ga that holds Li is of kind 2 of 2, which has 6 O at 1.94 to 2.07 Å in the perfect crystal.", "N_O(-1)": "One N lies on a 4-fold site of O, with 4 Ga at 1.85 to 1.97 Å. The site of O that holds N is of kind 1 of 3, which has 4 Ga at 1.87 to 2.07 Å in the perfect crystal."}, "primitive_cell_Å": ["0.0000 3.0398 0.0000", "-1.3888 0.0000 5.6410", "6.1283 -1.5199 0.0022"], "supercell_matrix": [[-2, -2, -1], [-4, 1, 0], [1, -1, -2]], "nearest_image_Å": 12.6}, "run_times": ["r²SCAN relaxation in VASP, with core levels and a triplet's single point, 3 runs (170 to 171 atoms): 1,278 to 1,922 s each on 16 vCPUs (AMD EPYC).", "r²SCAN relaxation of the perfect cell in VASP, with core levels (170 atoms): 1,010 s on 16 vCPUs (AMD EPYC).", "r²SCAN single point in VASP, and its Bader charges in critic2, 4 runs (170 to 171 atoms): 513 to 764 s each on 16 vCPUs (AMD EPYC, Intel Xeon).", "r²SCAN single points without a core hole and with each, in VASP, from a semilocal warm-up, 5 runs (170 to 171 atoms): 1,344 to 2,180 s each on 16 vCPUs (AMD EPYC).", "HSE06 single point without a core hole, in VASP, from a semilocal warm-up, 4 runs (170 to 171 atoms): 2,408 to 3,165 s each on 16 vCPUs (AMD EPYC, Intel Xeon).", "HSE06 single point with a core hole, in VASP, from a semilocal warm-up, 10 runs (170 to 171 atoms): 2,048 to 4,161 s each on 16 vCPUs (AMD EPYC, Intel Xeon).", "PBEsol single points without a core hole and with each, in VASP, from a semilocal warm-up, 5 runs (170 to 171 atoms): 421 to 1,255 s each on 16 vCPUs (AMD EPYC, Intel Xeon).", "PBEsol single point without a core hole, in VASP, from a semilocal warm-up (170 atoms): 371 s on 16 vCPUs (AMD EPYC)."]}